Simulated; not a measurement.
{"property": "adsorption energy", "adsorbate": "HfBr4", "adsorbate_name": "hafnium tetrabromide", "adsorbate_formula": "Br4Hf", "surface": "TiN(111), with a full layer of O in the places of the next N", "series": ["Adsorption of compounds of Hf on TiN(111), with a full layer of O in the places of the next N, changing the ligands", "Adsorption of HfBr4 on TiN(111), changing how the surface is ended"], "definition": "The energy of the slab with one adsorbate, less those of the relaxed clean slab and the free adsorbate, so that a negative one means binding. It has no zero-point, thermal or spin–orbit term.", "method": "Plane-wave PAW DFT, with a dipole correction and Gaussian smearing of 0.2 eV, extrapolated to none. r²SCAN+rVV10 relaxed the slabs at a cutoff of 570 eV with a shifted 2×2 mesh, and their energies are single points with a shifted 3×3 mesh. rev-vdW-DF2 and vdW-DF2 each relaxed the lowest structure and its references again, with no search of its own (so a looser form may be lower in it) and with the slab scaled to its own lattice, at 510 eV (570 for vdW-DF2). The free adsorbate is in a box, at Γ with 0.01 eV of smearing. The DFT code's cutoffs are the middle of a smooth edge, and its single points have its search for lower electronic states. The slab's runs have no spin.", "slab": "The slab was cut from the bulk crystal, with 7 atomic layers, of which 4 are Ti. The lowest 3 are held at the bulk's places. A held layer of O covers its back. Its cell has 48 Ti, 36 N and 24 O, and one adsorbate on one side, which is 1.08 per nm².", "search": "The learned potential PET-MAD with D3 and another learned potential proposed poses from 208 starts and 48 further moves. DFT took a few steps in 10 trials, and went on to relax 4. The search was for the whole molecule, and didn't look for its reactions, whose products may lie much lower. Starts were put in contact, so a barrier may lie between the gas and a structure here.", "known_errors": "This sort of face wasn't checked against measurements. On others r²SCAN+rVV10 mostly bound small adsorbates too strongly, with mean errors of 23% for atoms, radicals and CO on bare metals, 31% for other molecules there and 41% on bare conducting compounds. Against the RPA on its own structures, on Cu, Ru, Mo and TiN, r²SCAN+rVV10 bound molecules more strongly by 0.42 eV on average (44%, in 38 cases), and atoms and radicals by 0.45 eV (12%, in 17). rev-vdW-DF2 did so by 21% and 13%. In 70 random cases, two searches that were at least as thorough as this one differed by over 0.05 eV in five (by up to 1.2 eV, or about 50%), and in a sixth only one of them found a minimum with the molecule whole. So a lower structure is missed in a few per cent or more. In 25 cases, 1.3 to 2 times the area moved the energy by 0.02 eV on average (1%), and 0.19 at most. On ten metallic faces two more held layers moved CO's and O's energies by 0.06 eV on average (2%), and by 0.13 at most.", "notes": ["The full, ordered layer is an idealised ending."], "adsorption_energy_eV": {"r²SCAN+rVV10": -0.53, "rev-vdW-DF2": -0.44, "vdW-DF2": -0.48}, "agreement": "The 3 functionals agree on the sign. They span 0.09 eV, or 17% of r²SCAN+rVV10's value.", "log10_of_the_desorption_rate_per_s": {"about": "Only an estimate, which takes the binding energy for the barrier. Its prefactor of 1e16 per second is assumed, and could be off by two or three powers of ten. Each 0.1 eV of error in the energy is about another, and r²SCAN+rVV10 mostly binds too strongly, so the true rate is probably higher, and may lie outside the range. A reaction may come first.", "150 °C": {"r²SCAN+rVV10": 10, "range_over_the_functionals": [10, 11]}, "300 °C": {"r²SCAN+rVV10": 11, "range_over_the_functionals": [11, 12]}}, "in_r²SCAN+rVV10": {"geometry": {"about": "A bond here is a distance within 0.4 Å of the sum of two covalent radii, or 0.3 Å with H.", "binding": "No atom of it is within bonding distance of the surface, and it has no ordinary hydrogen bond.", "pair_that_comes_nearest_to_a_bond_ang": {"adsorbate Br to surface Ti": 4.02}, "height_of_its_lowest_Br_over_the_outermost_O_ang": 3.05, "its_most_changed_bonds_free_and_adsorbed_ang": {"Br–Hf": [[2.446, 2.443], [2.446, 2.448], [2.446, 2.448], [2.446, 2.448]]}, "largest_move_in_the_slab_but_for_H_ang": {"O": 0.02}, "shortest_distance_to_its_periodic_images_ang": 7.15}, "parts_of_the_energy_eV": {"straining_the_slab": 0.0, "straining_the_adsorbate": 0.0, "joining_the_two_in_those_shapes": -0.53}, "rVV10's_term_within_the_whole_eV": -0.43, "bader_charges_e": {"net_on_the_adsorbate's_atoms": 0.04}, "dipole_of_the_free_adsorbate_debye": 0.0, "work_function_clean_and_covered_eV": [5.64, 5.66], "d_band_centre_of_the_clean_site_from_the_fermi_level_eV": {"Ti": 0.69}, "vibrations": {"about": "Harmonic and unscaled. The slab is fixed. Modes against the surface are rough, and those under 100 cm⁻¹ aren't listed.", "free_per_cm": [277, 275, 275, 234], "adsorbed_per_cm": [277, 273, 273, 233], "change_of_zero_point_energy_on_adsorption_eV": 0.01}, "other_relaxed_structures": [{"binding": "Its Hf is bonded to 1 O of the surface; 1 of its Br is bonded to 1 Ti of the surface.", "closest_bonds": ["adsorbate Hf (which had bonds to 4 Br) to surface O (which had bonds to 3 Ti), 2.44 Å", "adsorbate Br (which had bonds to 1 Hf) to surface Ti (which had 3 N and 3 O among its neighbours), 2.86 Å"], "energy_from_the_same_zero_eV": 0.02}], "structure": {"about": "In Å, from the slab's nearest atom, with z along the outward normal.", "cell_ang": [[10.347, 0.0, 0.0], [-5.174, 8.961, 0.0], [0.0, 0.0, 30.0]], "adsorbate": ["Hf 0.00 -2.99 3.82", "Br 0.00 -2.99 6.26", "Br -2.32 -2.99 3.05", "Br 1.17 -0.98 3.05", "Br 1.17 -5.00 3.05"], "nearest_atoms_of_the_slab": ["O 0.00 0.00 0.00", "O 2.60 -4.49 0.00", "O -2.59 -1.49 0.00", "O 2.60 -1.50 0.00", "O -2.59 -4.49 0.00", "O 0.00 -5.98 0.00", "O 0.00 -2.99 0.02", "Ti 0.87 -1.49 -0.92", "Ti 0.87 -4.47 -0.93", "Ti -1.71 -2.98 -0.93"]}}, "as_the_other_functionals_relaxed_it": {"rev-vdW-DF2": {"lattice_longer_by_percent": 0.1, "distance_from_its_Br_to_Ti_ang": 4.09}, "vdW-DF2": {"lattice_longer_by_percent": 2.5, "distance_from_its_Br_to_Ti_ang": 4.16}}, "orbital_levels_from_the_vacuum_eV": {"about": "An empty level within 1.2 eV of the vacuum is left out.", "r²SCAN+rVV10": {"free_adsorbate": {"highest_filled": -7.93, "lowest_empty": -2.91}}}, "runs_below": "They are those on the slab with its adsorbate, and any that ran out of memory. The references' had like inputs, and are left out with their warnings. The first steps were stopped after six on purpose, which the DFT code can call a failure.", "run_times": ["relaxations with a learned potential, and not DFT (113 atoms): 19 s on one shared H100.", "search for poses with the learned potential PET-MAD-S 1.6.0 and D3 (113 atoms): 953 s on 16 vCPUs (AMD EPYC).", "r²SCAN+rVV10 first steps from several poses in the DFT code, 3 runs (113 atoms): 418 to 1,591 s each on 8 vCPUs (AMD EPYC, Intel Xeon).", "r²SCAN+rVV10 relaxation (113 atoms): 136 s on 8 vCPUs (Intel Xeon).", "r²SCAN+rVV10 forces at displaced structures, for vibrations, in the DFT code (113 atoms): 1,955 s on 8 vCPUs (AMD EPYC).", "run in the DFT code that needed more memory, 2 runs: 558 to 1,311 s each on 8 vCPUs (AMD EPYC, Intel Xeon).", "r²SCAN+rVV10 single point (113 atoms): 253 s on 16 vCPUs (AMD EPYC).", "r²SCAN+rVV10 single point, 3 runs (113 atoms): 360 to 637 s each on 8 vCPUs (AMD EPYC, Intel Xeon).", "rev-vdW-DF2 relaxation (113 atoms): 192 s on 8 vCPUs (Intel Xeon).", "rev-vdW-DF2 single point (113 atoms): 186 s on 8 vCPUs (Intel Xeon).", "vdW-DF2 relaxation (113 atoms): 175 s on 8 vCPUs (AMD EPYC).", "vdW-DF2 single point (113 atoms): 236 s on 16 vCPUs (Intel Xeon)."]}